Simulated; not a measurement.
{"formula": "BeO", "space_group": "P4_2/mnm", "property": "orbital make-up of the electronic states", "method": {"name": "r²SCAN, with Löwdin's projections of the states", "program": "our DFT code", "known_error": "In our tests on 61 crystals, our DFT code and VASP agreed within 0.05 eV on a centre and 1 point on a share nine times in ten, but another choice of orbitals often changes a share by 10 to 60% of itself, and typically moves a centre by 0.1 eV, or by 0.3 for an early metal's d and 0.7 for a metal's p."}, "notes": ["Our DFT code projects the states on free atoms' orbitals, made orthogonal by Löwdin's method, and our own script averages over energy, so counts and shares are approximate.", "A shell's centre is the mean energy of the middle 80% of its filled states, over all its element's atoms, and its marks are the means around their 10% and 90% points. Its count includes its share of the bonds, so a formally empty shell has one too.", "What a shell has below the lowest energy that is counted, as in the 2s bands of N, O and F, is left out, so its count can be short.", "Energies are from the valence-band top, and states are counted down to −12 eV. A shell may have gaps between its marks, so its centre is a mean and needn't be a level. Weight in a distant band can pull a mark far out, and the centre too.", "The shares of the highest filled and the lowest empty state are means over any states that are degenerate with them. Those within 0.3 eV can differ, since a flatter band nearby can outweigh that state.", "The remaining notes are on the crystal's structure and ground state.", "A real form can lie above another if it is made at high pressure or temperature. DFT can also misrank two forms, as r²SCAN puts rutile above anatase, and hcp Co above bcc.", "The gap in r²SCAN is typically 20 to 30% too narrow, by our tests."], "caution": "Some of these results are doubtful; see the notes after them.", "values": {"filled_shells": {"O 2p": {"electrons_per_atom": 5.0, "centre_eV": -2.59, "lower_mark_eV": -5.1, "upper_mark_eV": -0.8}}, "shares_within_0.3_eV_of_the_valence_band_top_percent": {"O 2p": 96, "the rest": 4}, "shares_within_0.3_eV_of_the_conduction_band_bottom_percent": {"O 2p": 2, "the rest": 98}, "shares_of_the_highest_filled_state_percent": {"O 2p": 97, "the rest": 3}, "shares_of_the_lowest_empty_state_percent": {"O 2p": 1, "the rest": 99}}, "structure": {"cell": {"a": 4.604, "c": 2.683}, "sites": [["Be", "4f", 0.1733, 0.1733, 0], ["O", "4g", 0.1888, 0.8112, 0]], "relaxed_in": "r²SCAN", "starting_structure": "a calculated one from the Materials Project"}, "ground_state": {"method": "r²SCAN", "program": "our DFT code", "energy_above_hull_meV_per_atom": 15, "magnetic_order": "none"}, "notes_on_the_results": {"notes": ["The rest of the states lies in shells that aren't named, such as most elements' outer s, or in no orbital, as between the atoms. At the conduction-band bottom it is so large that the named shells are a poor description.", "The remaining notes are on the crystal's structure and ground state.", "The crystal lies 15 meV per atom above another structure of this formula, a measured one (COD 9008861) in space group P6_3mc."]}, "run_times": {"this_property": ["Our DFT code, r²SCAN single point with density of states (8 atoms, 324 k-points, 3,024-point k-mesh for the density of states): 9 s on 4 vCPUs (AMD EPYC)."]}}